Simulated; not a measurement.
{"formula": "Y6Rh5Ir", "space_group": "Cmmm", "property": "electric field gradients and quadrupole couplings", "method": {"name": "r²SCAN", "program": "dft", "known_error": "In our tests on 74 crystals, 83 quadrupole couplings of various elements lay typically 10% from the measured ones, and within 25% four times in five, though small ones can be far off."}, "notes": ["Spin–orbit coupling is left out, which can move the gradients at and beside Ir. In our tests it moved some heavy elements' by next to nothing, and Bi's in Bi₂Se₃ by over half."], "caution": "Some of these results are doubtful; see the notes after them.", "structure": {"cell": {"a": 4.831, "b": 14.516, "c": 6.821}, "sites": [["Y", "4k", 0, 0, 0.2511], ["Y", "8n", 0, 0.3339, 0.2504], ["Rh", "2b", 0.5, 0, 0], ["Rh", "4i", 0, 0.1666, 0], ["Rh", "4j", 0, 0.168, 0.5], ["Ir", "2c", 0.5, 0, 0.5]], "relaxed_in": "r²SCAN", "starting_structure": "a calculated one from the Alexandria database"}, "values": {"sites": null}, "ground_state": {"method": "r²SCAN", "program": "dft", "energy_above_hull_meV_per_atom": 1, "magnetic_order": "none"}, "notes_on_the_results": {"notes": ["The gradients are for atoms at rest. Vzz is the tensor's principal value of largest size, in 10²¹ V/m², and η its asymmetry. C_Q is the size of eQVzz/h, for ¹⁹¹Ir, which has spin 3/2 and Q = +816 mb (Stone, IAEA, INDC(NDS)-0833, 2021). A site's number counts its element's sites in the structure's order. None is given as a value, since a gradient at Ir didn't settle.", "The gradient at Ir didn't settle, since its Vzz of about +0.55 changes by 0.65 on a coarser mesh of k-points.", "Vzz at other sites: Y1 −1.10, Y2 −0.98, Rh1 −1.40, Rh2 −0.61, Rh3 −0.28 (with η = 0.87, so of unsure sign). Vzz at Rh2 and Rh3 is unsure, since it changes much with the k-points.", "At another element's site that isn't called unsure, a coarser mesh of k-points may change the gradient by up to a quarter, or by 0.04 × 10²¹ V/m² where it is small."]}, "run_times": {"this_property": ["r²SCAN single point with electric field gradients, 2 runs (12 atoms, 800 eV cutoff): 34 s (420 k-points) and 65 s (900 k-points) on 16 vCPUs (AMD EPYC)."]}}